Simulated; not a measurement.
{"formula": "Sc3ZrAl8", "space_group": "P3m1", "property": "electric field gradients and quadrupole couplings", "method": {"name": "r²SCAN", "program": "dft", "known_error": "In our tests on 74 crystals, 83 quadrupole couplings of various elements lay typically 10% from the measured ones, and within 25% four times in five, though small ones can be far off."}, "notes": ["The gradients are for atoms at rest. Vzz is the tensor's principal value of largest size. A coupling is the size of eQVzz/h, for the isotope's tabulated quadrupole moment Q (Stone, IAEA, INDC(NDS)-0833, 2021). A site's number counts its element's sites in the structure's order."], "caution": "Some of these results are doubtful; see the notes after them.", "values": {"sites": {"Sc1": {"Vzz_1e21_V_per_m2": 0.13, "asymmetry": 0.0, "isotope": "45Sc", "quadrupole_coupling_size_MHz": 0.712, "highest_NQR_line_MHz": 0.153}, "Sc2": {"Vzz_1e21_V_per_m2": -0.65, "asymmetry": 0.0, "isotope": "45Sc", "quadrupole_coupling_size_MHz": 3.47, "highest_NQR_line_MHz": 0.743}, "Sc3": {"Vzz_1e21_V_per_m2": -1.2, "asymmetry": 0.0, "isotope": "45Sc", "quadrupole_coupling_size_MHz": 6.38, "highest_NQR_line_MHz": 1.37}, "Zr": {"Vzz_1e21_V_per_m2": -0.86, "asymmetry": 0.0, "isotope": "91Zr", "quadrupole_coupling_size_MHz": 3.67, "highest_NQR_line_MHz": 1.1}, "Al1": {"Vzz_1e21_V_per_m2": 1.47, "asymmetry": 0.0, "Vzz_axis": "along c", "isotope": "27Al", "quadrupole_coupling_size_MHz": 5.2, "highest_NQR_line_MHz": 1.56}, "Al2": {"Vzz_1e21_V_per_m2": 1.34, "asymmetry": 0.0, "Vzz_axis": "along c", "isotope": "27Al", "quadrupole_coupling_size_MHz": 4.76, "highest_NQR_line_MHz": 1.43}, "Al3": {"Vzz_1e21_V_per_m2": 0.48, "asymmetry": 0.55, "Vzz_axis": "at 31° to its shortest bond (to Al)", "isotope": "27Al", "quadrupole_coupling_size_MHz": 1.71, "highest_NQR_line_MHz": 0.486}, "Al4": {"Vzz_1e21_V_per_m2": -0.61, "asymmetry": 0.68, "Vzz_axis": "at right angles to c", "isotope": "27Al", "quadrupole_coupling_size_MHz": 2.16, "highest_NQR_line_MHz": 0.602}}}, "structure": {"cell": {"a": 5.313, "c": 8.761}, "sites": [["Sc", "1a", 0, 0, 0], ["Sc", "1a", 0, 0, 0.3667], ["Sc", "1b", "1/3", "2/3", 0.5017], ["Zr", "1b", "1/3", "2/3", 0.8668], ["Al", "1c", "2/3", "1/3", 0.4336], ["Al", "1c", "2/3", "1/3", 0.9341], ["Al", "3d", 0.4958, 0.5042, 0.1818], ["Al", "3d", 0.8372, 0.1628, 0.6857]], "relaxed_in": "r²SCAN", "starting_structure": "a calculated one from the Alexandria database"}, "ground_state": {"method": "r²SCAN", "program": "dft", "energy_above_hull_meV_per_atom": 10, "magnetic_order": "none"}, "notes_on_the_results": {"notes": ["By Löwdin's projections, Al1's p orbital along the axis of Vzz holds 0.65 electrons, and the two across it 0.88 each on average; Al2's p orbital along the axis of Vzz holds 0.65 electrons, and the two across it 0.85 each on average; Al4's p orbital along the axis of Vzz holds 0.87 electrons, and the two across it 0.78 each on average. These counts move charge from anions to cations, so they compare only between sites with like neighbours, and to about 0.03 electron. In our tests such counts followed large changes of a gradient, but not always those of about 10%.", "At Sc1, Sc2, Sc3 and Zr, a coarser mesh of k-points may change the gradient by up to a quarter, or by 0.04 × 10²¹ V/m² where it is small.", "The remaining notes are on the crystal's structure and ground state.", "The crystal lies 10 meV per atom above another structure of this formula, one from Alexandria in space group R3m."]}, "run_times": {"this_property": ["r²SCAN single point with electric field gradients (12 atoms, 1,125 k-points): 12 s on 16 vCPUs (AMD EPYC).", "r²SCAN single point with electric field gradients (12 atoms, 450 k-points): 23 s on 4 vCPUs (AMD EPYC).", "r²SCAN single point (12 atoms, 450 k-points): 29 s on 4 vCPUs (AMD EPYC).", "Together these used 6.7 vCPU-minutes."]}}